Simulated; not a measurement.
{"formula": "Pd4AuZn5", "space_group": "P4/mmm", "property": "Mössbauer parameters", "of": {"nucleus": "197Au"}, "method": {"name": "r²SCAN", "program": "dft", "known_error": "Those of linear gold(I) were 11 to 38% too small, and those of square-planar gold(III) up to 1.9 mm/s off, most of all where the measured one is near zero."}, "notes": ["Spin–orbit coupling is left out, which can move the gradients at and beside Au. In our tests it moved some heavy elements' by next to nothing, and Bi's in Bi₂Se₃ by over half."], "structure": {"cell": {"a": 2.906, "c": 16.912}, "sites": [["Pd", "2g", 0, 0, 0.2067], ["Pd", "2g", 0, 0, 0.4022], ["Au", "1a", 0, 0, 0], ["Zn", "1d", 0.5, 0.5, 0.5], ["Zn", "2h", 0.5, 0.5, 0.1093], ["Zn", "2h", 0.5, 0.5, 0.3043]], "relaxed_in": "r²SCAN", "starting_structure": "a calculated one from the Alexandria database"}, "values": {"sites": {"Au": {"isomer_shift_mm_per_s": null, "quadrupole_splitting_mm_per_s": 0.99, "Vzz_1e21_V_per_m2": 9.31, "asymmetry": 0, "Vzz_axis": "along c"}}}, "ground_state": {"method": "r²SCAN", "program": "dft", "energy_above_hull_meV_per_atom": 8, "magnetic_order": "none"}, "notes_on_the_results": {"notes": ["The parameters are for atoms at rest. Velocities are for the γ ray of 77.3 keV. The splitting has the sign of eQVzz, for the ground level's tabulated quadrupole moment Q of +547 mb (Stone, IAEA, INDC(NDS)-0833, 2021).", "At Au the isomer shift comes out as +2.08 mm/s.", "By Löwdin's projections in the DFT code, Au's d orbitals hold 9.78 electrons, and dxy + dx²−y² − (dxz + dyz)/2 − dz² is −0.01, with z along the axis of Vzz. These counts move charge from anions to cations, so they compare only between sites with like neighbours, and to about 0.03 electron. A positive imbalance makes Vzz more positive, but uneven p orbitals, which aren't counted, often outweigh it.", "The isomer shift is against a source in Pt, from the density at the nucleus by a straight line that is fitted to the measured shifts of 12 sites. It misses those by nearly a fifth of their range, so the shift isn't given as a value."]}, "run_times": {"this_property": ["r²SCAN single point with electric field gradients (10 atoms, 2,904 k-points): 2.1 min on 4 vCPUs (Intel Xeon).", "r²SCAN single point with electric field gradients on a coarser k-mesh as a check (10 atoms, 1,296 k-points): 46 s on 4 vCPUs (Intel Xeon).", "r²SCAN single point (10 atoms, 576 k-points): 25 s on 4 vCPUs (AMD EPYC).", "Together these used 13 vCPU-minutes."]}}